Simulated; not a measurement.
{"property": "adsorption energy", "adsorbate": "C4F6", "adsorbate_name": "hexafluorobutadiene", "adsorbate_formula": "C4F6", "surface": "a free monolayer of WSe₂", "series": ["Adsorption of the fluorocarbons on a free monolayer of WSe₂, changing the carbon frame", "Adsorption of C4F6 on layered materials, changing the material"], "definition": "The energy of the slab with one adsorbate, less those of the relaxed clean slab and the free adsorbate, so that a negative one means binding. It has no zero-point, thermal or spin–orbit term.", "method": "Plane-wave PAW DFT, with a dipole correction and Gaussian smearing of 0.01 eV, extrapolated to none. r²SCAN+rVV10 relaxed the slabs at a cutoff of 570 eV with a shifted 2×2 mesh. rev-vdW-DF2, RPBE-D3, HSE06-D3 and ωB97M-V are self-consistent single points on those structures, at 510 eV (570 for ωB97M-V). D3 is the dftd3 library's, with zero damping for RPBE and Becke–Johnson damping for HSE06. The free adsorbate is in a box, at Γ, relaxed from a conformer that the learned potential OrbMol chose. The DFT code's cutoffs are the middle of a smooth edge, and its single points have its search for lower electronic states. The slab's runs have no spin, and that with the adsorbate was tested for a magnetic state.", "slab": "The sheet has the bulk crystal's lattice, and one atom is held so that it can't drift. Its cell has 32 Se and 16 W, and one adsorbate on one side, which is 0.66 per nm².", "search": "The learned potential PET-MAD with D3 and another learned potential proposed poses from 240 starts and 52 further moves. DFT took a few steps in 10 trials, and went on to relax 4. The search was for the whole molecule, and didn't look for its reactions, whose products may lie much lower. Starts were put in contact, so a barrier may lie between the gas and a structure here.", "known_errors": "Against 9 measured energies of hydrocarbons, N₂ and CO on graphite or graphene, r²SCAN+rVV10 passed our check. It missed them by 0.01 eV on average (3% of their mean), and changes between like cases by 0.02 eV (7%). The other methods' errors in the energies were 6% in rev-vdW-DF2 and 6% in RPBE-D3. None of those adsorbates had F, so this case counts as unchecked. In 76 adsorptions of molecules on silicon and, less often, its oxide and nitride, mostly weak ones, the mean differences from our values corrected to CCSD(T) were 8% (0.05 eV) for r²SCAN+rVV10, 10% for rev-vdW-DF2, 12% for ωB97M-V, 15% for RPBE-D3 and 17% for HSE06-D3. In 70 random cases, two searches that were at least as thorough as this one differed by over 0.05 eV in five (by up to 1.2 eV, or about 50%), and in a sixth only one of them found a minimum with the molecule whole. So a lower structure is missed in a few per cent or more. In 25 cases, 1.3 to 2 times the area moved the energy by 0.02 eV on average (1%), and 0.19 at most. In 27 cases on nine crystalline faces, a slab half as thick again moved it by 0.01 eV on average (1%) and 0.08 at most, but on rutile TiO₂(110) the thickness moved it by up to 0.3 eV (12%).", "adsorption_energy_eV": {"r²SCAN+rVV10": -0.41, "rev-vdW-DF2": -0.33, "RPBE-D3": -0.35, "HSE06-D3": -0.48, "ωB97M-V": -0.45}, "agreement": "The 5 functionals agree on the sign. They span 0.15 eV, or 37% of r²SCAN+rVV10's value.", "in_r²SCAN+rVV10": {"geometry": {"about": "A bond here is a distance within 0.4 Å of the sum of two covalent radii, or 0.3 Å with H.", "binding": "No atom of it is within bonding distance of the surface, and it has no ordinary hydrogen bond.", "pair_that_comes_nearest_to_a_bond_ang": {"adsorbate C to surface Se": 3.48}, "height_of_its_lowest_F_over_the_outermost_Se_ang": 2.79, "largest_move_in_the_slab_but_for_H_ang": {"Se": 0.01}, "shortest_distance_to_its_periodic_images_ang": 8.2}, "parts_of_the_energy_eV": {"straining_the_slab": 0.0, "straining_the_adsorbate": 0.01, "joining_the_two_in_those_shapes": -0.42}, "rVV10's_term_within_the_whole_eV": -0.32, "bader_charges_e": {"net_on_the_adsorbate's_atoms": -0.04}, "dipole_of_the_free_adsorbate_debye": 1.0, "shift_of_the_vacuum_level_on_adsorption_eV": -0.06, "structure": {"about": "In Å, from the slab's nearest atom, with z along the outward normal.", "cell_ang": [[13.2, 0.0, 0.0], [-6.6, 11.431, 0.0], [0.0, 0.0, 24.0]], "adsorbate": ["F 4.02 1.56 3.45", "C 3.02 2.36 3.73", "F 3.41 3.44 4.37", "C 1.76 2.12 3.39", "F 1.49 0.94 2.79", "C 0.63 3.00 3.57", "F -0.50 2.42 4.01", "C 0.62 4.31 3.33", "F -0.41 5.08 3.57", "F 1.65 4.98 2.86"], "nearest_atoms_of_the_slab": ["Se 0.00 0.00 0.00", "Se 0.00 5.72 0.00", "Se 3.30 5.72 0.00", "Se 1.65 2.86 -0.01", "Se 3.30 0.00 0.00", "Se 4.95 2.86 0.00", "Se -1.64 2.86 0.00", "W 1.65 0.95 -1.66", "Se 6.60 0.00 0.00", "Se 1.65 8.57 0.00"]}}, "orbital_levels_from_the_vacuum_eV": {"about": "A thin slab's edges differ from a thick crystal's, and may be those of either face. An empty level within 1.2 eV of the vacuum is left out.", "r²SCAN+rVV10": {"clean_slab_over_the_whole_zone": {"highest_filled": -5.35, "lowest_empty": -3.65}, "free_adsorbate": {"highest_filled": -6.39, "lowest_empty": -1.8}, "clean_slab_on_the_mesh": {"highest_filled": -5.4, "lowest_empty": -3.58}, "with_the_adsorbate_on_the_mesh": {"highest_filled": -5.34, "lowest_empty": -3.52, "shares_of_those_on_the_adsorbate": [0.0, 0.0]}}, "HSE06": {"clean_slab_over_the_whole_zone": {"highest_filled": -5.48, "lowest_empty": -3.44}, "free_adsorbate": {"highest_filled": -7.12, "lowest_empty": -1.49}, "clean_slab_on_the_mesh": {"highest_filled": -5.54, "lowest_empty": -3.36}, "with_the_adsorbate_on_the_mesh": {"highest_filled": -5.48, "lowest_empty": -3.3, "shares_of_those_on_the_adsorbate": [0.0, 0.0]}}}, "runs_below": "They are those on the slab with its adsorbate, and any that ran out of memory. The references' had like inputs, and are left out with their warnings. The first steps were stopped after six on purpose, which the DFT code can call a failure.", "run_times": ["relaxations with a learned potential, and not DFT (58 atoms): 43 s on one shared H100.", "search for poses with the learned potential PET-MAD-S 1.6.0 and D3 (58 atoms): 1,028 s on 16 vCPUs (Intel Xeon).", "r²SCAN+rVV10 first steps from several poses in the DFT code, 3 runs (58 atoms): 739 to 871 s each on 8 vCPUs (AMD EPYC, Intel Xeon).", "r²SCAN+rVV10 relaxation, 3 runs (58 atoms): 62 to 418 s each on 8 vCPUs (AMD EPYC, Intel Xeon).", "r²SCAN+rVV10 single point, 2 runs (58 atoms): 418 to 607 s each on 16 vCPUs (AMD EPYC).", "rev-vdW-DF2 and RPBE single points (58 atoms): 86 s on 8 vCPUs (AMD EPYC).", "run in the DFT code that needed more memory, 2 runs: 638 to 680 s each on 8 vCPUs (AMD EPYC).", "HSE06 single point (58 atoms): 630 s on 16 vCPUs (AMD EPYC).", "ωB97M-V single point (58 atoms): 3,911 s on 16 vCPUs (Intel Xeon)."]}